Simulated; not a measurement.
{"formula": "Sc2(SO4)3", "space_group": "R-3c", "property": "large polarons", "method": {"name": "r²SCAN, by Fröhlich's model and Feynman's solution of it, from the band masses, the Born charges and the vibrations at Γ", "program": "dft", "known_error": "In our tests on six simple semiconductors and halides, the electrons' coupling lay within 20% of the value that follows from measurements in five (listed by Devreese, arXiv:cond-mat/0004497) and was half of it in CuCl (whose measured phonon we took from memory), and holes, edges of d or f bands and compounds of Pb, Bi or Po weren't tested."}, "notes": ["Masses are in electron masses, at the polar phonons' energy from each band edge, and α is the Fröhlich coupling. The model leaves out short-range forces, which can trap a carrier whatever its α.", "Here k is in the reciprocal vectors of the cell that is given.", "The remaining notes are on the crystal's structure and ground state.", "The gap in r²SCAN is typically 20 to 30% too narrow, by our tests."], "caution": "Some of these results are doubtful; see the notes after them.", "values": {"electron_frohlich_coupling": null, "electron_polaron_binding_meV": null, "electron_polaron_mass_m_e": null, "hole_frohlich_coupling": null, "hole_polaron_binding_meV": null, "hole_polaron_mass_m_e": null, "mean_longitudinal_polar_phonon_meV": null}, "structure": {"cell": {"a": 8.791, "c": 22.628}, "sites": [["Sc", "12c", 0, 0, 0.1438], ["S", "18e", 0.2865, 0, 0.25], ["O", "36f", 0.0284, 0.206, 0.9084], ["O", "36f", 0.0286, 0.2055, 0.1974]], "relaxed_in": "r²SCAN", "starting_structure": "a measured one from the Crystallography Open Database"}, "ground_state": {"method": "r²SCAN", "program": "dft", "energy_above_hull_meV_per_atom": 0, "magnetic_order": "none"}, "notes_on_the_results": {"notes": ["A vibration at Γ is imaginary, at 34i cm⁻¹, so the crystal would distort. That vibration's kinetic energy is 99% O.", "ε∞ is 2.62. What follows is for the undistorted crystal, and leaves out any vibration that stays imaginary with the long wave's own field. By the others, 1/ε∞ − 1/ε₀, as a mean over directions, is 0.245. The longitudinal polar modes that screen most lie between 50 and 159 meV. One mean stands for them only roughly. Of all this, only ε∞ counts as a value.", "Electrons, at a point near k = (0.2, 0.2, 0): the conductivity mass is 0.77, and α uses ⟨√m⟩² = 11. Summed over the polar modes, α is 11.13, and with a mean phonon of 79 meV the length √(ħ/2mω) is 2.1 Å. The polaron is bound by 1270 meV, and its mass is 14. With the band's anisotropy, the coupling is taken to add to the polaron's mass as α = 7.28 would in a round band. By direction and band, the masses run from about 6.1 to 23 or more, so one mass stands for them only roughly. The polaron's binding and mass are unsure, since so strongly coupled a carrier may well trap itself and hop, which a large polaron's model doesn't describe. None of these numbers for the electrons counts as a value, since the crystal would distort, and since in some directions their band turns back short of the energy at which its mass is fitted, which can make the conductivity mass several times too light, and since in r²SCAN another valley at a point near k = (0, 0, 1.08), or a flat stretch of the band, lies within 0.05 eV of their edge, and the model leaves that out.", "Holes, at Γ: the conductivity mass is 2.8, and α uses ⟨√m⟩² = 3.1. Summed over the polar modes, α is 5.87, and with a mean phonon of 79 meV the length √(ħ/2mω) is 4.0 Å. The polaron is bound by 517 meV, and its mass is 34. With the band's anisotropy, the coupling is taken to add to the polaron's mass as α = 6.78 would in a round band. By direction and band, the masses run from about 1.8 to 6.4 or more, so one mass stands for them only roughly. The polaron's binding and mass are unsure, since so strongly coupled a carrier may well trap itself and hop, which a large polaron's model doesn't describe. None of these numbers for the holes counts as a value, since the crystal would distort."]}, "run_times": {"this_property": ["r²SCAN DFPT Γ-point phonons, permittivity and Born charges with their ground state (34 atoms, 25 k-points, further k-points of its own for the field's response): 82 s on 16 vCPUs (AMD EPYC).", "r²SCAN single point with band energies, 2 runs (34 atoms, 25 k-points): 15 s (bands at 56 k-points) and 45 s (bands at 196 k-points) on 16 vCPUs (AMD EPYC).", "r²SCAN single point with band energies, 3 runs (34 atoms, 25 k-points, bands at 7 k-points): 11 s each on 4 vCPUs (AMD EPYC), summing to 33 s.", "Together these used 40 vCPU-minutes."]}}